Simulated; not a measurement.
{"title": "SiCl₂(g) → SiCl₂*, at the two atoms of one dimer (bare Ge and bare Ge) on otherwise Cl-covered Si(001)-2×1", "sort": "addition to dangling bonds", "process": "epitaxy on Si from the vapour, or its doping, pretreatment or contamination", "equation": "SiCl₂(g) → SiCl₂*", "surface": "Cl-covered Si(001)-2×1: rows of dimers, eight to a cell. Each dangling bond bears Cl, except at the reacting site. The site is the two atoms of one dimer (Ge and Ge), which are bare. What it costs to uncover a site isn't counted. In the equation, * marks a group on the surface.", "molecules": ["dichlorosilylene"], "series": [{"series": "addition to dangling bonds, as the cover of the other sites changes (reaction: SiCl₂(g) → SiCl₂*; crystal: Si; face: (001)-2×1; at the two atoms of one dimer (bare Ge and bare Ge))", "what_changes": "the cover of the other sites", "here": "Cl"}, {"series": "addition to dangling bonds, as the reaction changes (crystal: Si; face: (001)-2×1; cover of the other sites: Cl; at the two atoms of one dimer (bare Ge and bare Ge))", "what_changes": "the reaction", "here": "SiCl₂(g) → SiCl₂*"}, {"series": "addition to dangling bonds, as the site's atoms change (reaction: SiCl₂(g) → SiCl₂*; crystal: Si; face: (001)-2×1; cover of the other sites: Cl; site: the two atoms of one dimer)", "what_changes": "the site's atoms", "here": "at the two atoms of one dimer (bare Ge and bare Ge)"}], "method": {"slab": "The slab has 7 atomic layers, and was built at the bulk's r²SCAN+rVV10 lattice constants. Its lowest two layers are held, as is the underside's ending of H. The top's reconstruction and cover were chosen, and weren't tested against others. For this record DFT relaxed all but the 64 held atoms of the slab's 158 (Ge₂Si₁₁₀H₃₂Cl₁₄), in a periodic cell of 15.37 by 15.37 Å at 90° (2.36 nm²) that is 27.5 Å high.", "dft": "Plane-wave PAW DFT in our DFT code, with a cutoff of 510 eV (around which the plane waves fade out), the single k-point (0.25, 0.25), Gaussian smearing of 0.02 eV and a dipole correction. Each gas is one molecule in a box, at the same cutoff. Structures were converged on r²SCAN+rVV10's own forces, to 0.03 eV/Å unless a doubt says otherwise, by our optimiser, in which a learned potential only chooses the next point. Each energy is then a single point with a search for lower electronic states, magnetic ones included. The values in HSE06-D3(BJ), rev-vdW-DF2 and RPBE are such single points on r²SCAN+rVV10's structures, and not those methods' own minima or saddles. RPBE has no dispersion term, so can put a state that dispersion binds, as it does a large adsorbed molecule, far too high.", "search": "Paths were searched with the potential PET-MAD (PET-MAD-S 1.6, learned from r²SCAN without spin), with D3(BJ) added. From 1 choice of reacting atoms it relaxed 100 poses with the bonds half made, tried to climb from 7 of them to saddles, and drove the bonds from 10 other starts, and found 12 paths, repeats included. One of the lowest paths was then tried in DFT. A lower path, or another reaction altogether, may exist. Any barrier between the gas and the path's start wasn't searched for in DFT.", "clusters": "A value “on a cluster” is the slab's in HSE06-D3(BJ), plus the named method's less HSE06-D3(BJ)'s on H12Cl2Ge2Si8, which is cut from each structure around the reacting atoms, with H on its 12 cut bonds. A gas is its own cluster. Those runs are our DFT code's, all-electron and scalar-relativistic, with the functionals in x2c-TZVPPall with added diffuse functions, and with no counterpoise correction. Whatever the cluster leaves out, such as most of a molecule's binding by dispersion, stays the hybrid's. As a test of the cut, the change from r²SCAN+rVV10 to HSE06-D3(BJ) in the reaction energy differs by 0.02 eV between cluster and slab, or 1% of that value.", "zero_point_terms": "They are harmonic, from the vibrations of 9 atoms at and around the reacting bonds, with all the others held. Each is for r²SCAN+rVV10's own states, and needn't suit a method whose value is between others."}, "known_errors": ["This sort of step missed our check against measurements. Against the measured activation energy of acetylene's sticking on Si(001), with zero-point terms added and the lowest of our mechanisms, r²SCAN+rVV10 was 0.50 eV too low (311% of its size). On the same structures the error was 0.48 eV (302%) in HSE06-D3(BJ), 0.41 eV (255%) in rev-vdW-DF2, 0.01 eV (6%) in RPBE. An apparent activation energy of sticking is only a rough measure of the saddle's energy from the gas.", "In 94 random steps of this kind, a second search with two to four times the tries found a path more than 0.1 eV lower, or one with no barrier, in 6, where barriers averaged 1.0 eV. Six slower ones hadn't ended, and neither search can find a mechanism that wasn't among its routes.", "On our structures, mostly of non-metals, VASP's single points repeated 133 of r²SCAN+rVV10's barriers to 0.008 eV on average (1% of their mean size), and 159 reaction energies to 0.012 eV (1%). A finer k-mesh moved such values by under 0.01 eV on average (under 1%), and by 0.17 eV at most.", "Energies are electronic ones, extrapolated to no smearing, with no zero-point, thermal or entropy terms and no spin–orbit coupling. They hold for this slab and coverage, and the slab's size wasn't varied for this case."], "reacting_bonds": {"site_and_mechanism": "the Si atom bridges the two sites", "bonds_to_form": ["Si159–Ge11", "Si159–Ge12"]}, "outcome": "No barrier was found along this path. DFT followed it downhill to the reacted state. It starts 0.27 eV below the reactants apart, with the gas's nearest atom 4.0 Å from one of the surface's. The gas can also stay whole, as the adsorbed complex, and the barrier from that is unknown.", "values": [{"quantity": "barrier from the path's start to its end", "definition": "No saddle was found, in r²SCAN+rVV10. The other methods didn't test that.", "eV": {"r²SCAN+rVV10": 0.0}}, {"quantity": "adsorption energy, with a bond of the step's already formed", "definition": "The energy of the adsorbed complex less that of the reactants apart. In that state Ge12–Si159 formed already, so the step has begun. Only places near the reacting sites were searched.", "eV": {"r²SCAN+rVV10": -1.45, "HSE06-D3(BJ)": -1.56, "rev-vdW-DF2": -1.19, "RPBE": -0.45, "ωB97M-V on a cluster": -1.28}, "agreement": "The slab's 3 methods with dispersion agree on the sign, and span 0.37 eV, or 26% of r²SCAN+rVV10's value. RPBE, without dispersion, has the same sign as r²SCAN+rVV10.", "zero_point_term_to_add_eV": {"r²SCAN+rVV10": 0.05}}, {"quantity": "reaction energy", "definition": "The energy of the path's end less that of the reactants apart. It's negative where the step releases energy. The product is the minimum in which this path ends, and may not be the lowest.", "eV": {"r²SCAN+rVV10": -2.28, "HSE06-D3(BJ)": -2.27, "rev-vdW-DF2": -1.71, "RPBE": -0.88, "ωB97M-V on a cluster": -1.92}, "agreement": "The slab's 3 methods with dispersion agree on the sign, and span 0.57 eV, or 25% of r²SCAN+rVV10's value. RPBE, without dispersion, has the same sign as r²SCAN+rVV10.", "zero_point_term_to_add_eV": {"r²SCAN+rVV10": 0.07}}], "states": {"about": "All of these are r²SCAN+rVV10's, unless a key names another method. An atom's number is its place in the cell, and a bonded neighbour is any atom within about 1.3 times the sum of the covalent radii, which at a saddle can be a mere contact. Energies count from the surface before the step, with any arriving gas far away. Bader's charges are left out where their basins were doubtful, and on a slab with covalent bonds between like atoms, where their signs can mislead. Löwdin's are on another scale, and are too positive by the electrons that their orbitals miss, as their mean shows. A slab's gap and edges are those of the whole thin slab at its k-points, surface states and underside included, so they aren't the material's own. Those points omit Γ, so they can overstate even the slab's gap, and serve only to compare states. Where a molecule has no bound empty level, its LUMO is a state of its box. The dipole is the whole cell's, and is positive where its positive end is on top.", "in_order": [{"state": "the surface before the step", "is": "a minimum", "bonded_neighbours_Å": {"Ge11": "Si27 2.48, Si23 2.48, Ge12 2.48", "Ge12": "Si28 2.38, Si24 2.39, Ge11 2.48"}, "loewdin_charges_e": {"Ge11": -0.08, "Ge12": 0.21, "mean of all atoms": 0.04}, "gap_eV": {"r²SCAN+rVV10": 1.22, "HSE06-D3(BJ)": 1.66}, "band_edges_from_the_vacuum_eV": {"r²SCAN+rVV10": {"highest_filled": -6.21, "lowest_empty": -4.99}, "HSE06-D3(BJ)": {"highest_filled": -6.49, "lowest_empty": -4.83}}, "dipole_e_Å": -1.11}, {"state": "the arriving gas", "is": "a molecule of SiCl₂", "bonded_neighbours_Å": {"Si159": "Cl160 2.08, Cl161 2.08"}, "loewdin_charges_e": {"Si159": 0.6, "mean of all atoms": 0.06}, "homo_lumo_gap_eV": {"r²SCAN+rVV10": 3.3, "HSE06-D3(BJ)": 4.12}}, {"state": "the adsorbed complex", "is": "a minimum off the path, the lowest that was found with the gas whole, which may lie at another site", "energy_eV": -1.45, "lengths_Å": {"Si159–Ge12": 2.38, "Si159–Ge11": 3.62}, "bonded_neighbours_Å": {"Ge11": "Si23 2.46, Si27 2.46, Ge12 2.60", "Ge12": "Si159 2.38, Si24 2.42, Si28 2.43, Ge11 2.60", "Si159": "Cl160 2.01, Cl161 2.01, Ge12 2.38"}, "loewdin_charges_e": {"Ge11": -0.13, "Ge12": -0.09, "Si159": 0.87, "mean of all atoms": 0.04}, "gap_eV": {"r²SCAN+rVV10": 1.2, "HSE06-D3(BJ)": 1.65}, "dipole_e_Å": -0.74}, {"state": "the path's start", "is": "no minimum, but the point from which DFT's free relaxation began, as the potential's search placed it", "energy_eV": -0.27, "lengths_Å": {"Si159–Ge11": 4.04, "Si159–Ge12": 4.38}}, {"state": "the path's end", "is": "a minimum", "energy_eV": -2.28, "lengths_Å": {"Si159–Ge11": 2.36, "Si159–Ge12": 2.36}, "bonded_neighbours_Å": {"Ge11": "Si159 2.36, Si27 2.38, Si23 2.38, Ge12 2.68", "Ge12": "Si159 2.36, Si28 2.38, Si24 2.38, Ge11 2.68", "Si159": "Cl161 2.03, Cl160 2.03, Ge12 2.36, Ge11 2.36"}, "loewdin_charges_e": {"Ge11": -0.14, "Ge12": -0.14, "Si159": 0.79, "mean of all atoms": 0.04}, "gap_eV": {"r²SCAN+rVV10": 1.69, "HSE06-D3(BJ)": 2.06}, "dipole_e_Å": -1.02}]}, "structures": {"about": "Positions in Å of the reacting groups and the atoms that hold them, with the vacuum along +z. The slab is periodic in its plane, so two bonded atoms may be printed a cell apart. The minima and saddles are r²SCAN+rVV10's.", "the path's start": "Ge11 8.09 7.69 15.45; Ge12 10.48 7.69 14.71; Si23 7.78 5.84 13.83; Si24 11.45 5.72 13.76; Si27 7.78 9.53 13.83; Si28 11.45 9.65 13.76; Si159 9.94 7.60 19.05; Cl160 9.24 6.00 20.19; Cl161 9.23 9.22 20.13", "the path's end": "Ge11 8.27 7.69 15.05; Ge12 10.95 7.69 15.05; Si23 7.79 5.72 13.79; Si24 11.43 5.72 13.79; Si27 7.79 9.66 13.79; Si28 11.43 9.65 13.79; Si159 9.61 7.69 16.99; Cl160 9.61 6.05 18.17; Cl161 9.61 9.33 18.17"}, "run_times": ["relaxations with the learned potential PET-MAD and D3(BJ) (158 atoms): 41 s on 8 vCPUs (Intel Xeon).", "search for the step's paths with the learned potential PET-MAD and D3(BJ) (161 atoms): 939 s on 16 vCPUs (Intel Xeon).", "r²SCAN+rVV10 relaxation in our DFT code, with the learned potential PET-MAD choosing the steps, 3 runs (158 to 161 atoms): 188 to 252 s each on 16 vCPUs (Intel Xeon).", "r²SCAN+rVV10 single point in our DFT code, with a search for lower electronic states, 5 runs (158 to 161 atoms): 111 to 185 s each on 16 vCPUs (AMD EPYC).", "r²SCAN+rVV10 relaxation of a molecule in our DFT code, with the learned potential PET-MAD choosing the steps (3 atoms): 15 s on 8 vCPUs (AMD EPYC).", "r²SCAN+rVV10 single point of a molecule in our DFT code, with a search for lower electronic states (3 atoms): 24 s on 8 vCPUs (AMD EPYC).", "r²SCAN+rVV10 search for saddles and their ends in our DFT code, with the learned potential PET-MAD choosing the steps (161 atoms): 286 s on 16 vCPUs (AMD EPYC).", "rev-vdW-DF2 single point of a molecule in our DFT code, with a search for lower electronic states (3 atoms): 11 s on 8 vCPUs (AMD EPYC).", "RPBE single point of a molecule in our DFT code, with a search for lower electronic states (3 atoms): 6 s on 8 vCPUs (AMD EPYC).", "HSE06-D3(BJ) single point of a molecule in our DFT code, with a search for lower electronic states (3 atoms): 16 s on 8 vCPUs (AMD EPYC).", "rev-vdW-DF2 single point in our DFT code, with a search for lower electronic states (158 atoms): 224 s on 16 vCPUs (Intel Xeon).", "RPBE single point in our DFT code, with a search for lower electronic states (158 atoms): 229 s on 16 vCPUs (Intel Xeon).", "HSE06-D3(BJ) single point in our DFT code, with a search for lower electronic states (158 atoms): 552 s on 16 vCPUs (AMD EPYC).", "rev-vdW-DF2 single points on 2 structures in our DFT code, with a search for lower electronic states (161 atoms): 149 s on 16 vCPUs (AMD EPYC).", "RPBE single points on 2 structures in our DFT code, with a search for lower electronic states (161 atoms): 378 s on 16 vCPUs (Intel Xeon).", "HSE06-D3(BJ) single points on 2 structures in our DFT code, with a search for lower electronic states (161 atoms): 1,148 s on 16 vCPUs (AMD EPYC).", "r²SCAN+rVV10 force constants by finite differences in our DFT code, 3 runs (158 to 161 atoms): 822 to 2,025 s each on 16 vCPUs (AMD EPYC, Intel Xeon).", "r²SCAN+rVV10 force constants by finite differences in our DFT code (3 atoms): 42 s on 8 vCPUs (AMD EPYC).", "single points of a molecule or a capped cluster in HSE06-D3(BJ), ωB97M-V, r²SCAN+rVV10, in a triple-zeta basis, in our DFT code, 4 runs (3 to 24 atoms): 6 to 56 s each on 8 vCPUs (AMD EPYC, Intel Xeon)."]}